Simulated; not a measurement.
{"formula": "Y2V4Ga3C3", "space_group": "C2/c", "property": "orbital make-up of the electronic states", "method": {"name": "r²SCAN, with Löwdin's projections of the states", "program": "our DFT code", "known_error": "In our tests on 61 crystals, our DFT code and VASP agreed within 0.05 eV on a centre and 1 point on a share nine times in ten, but another choice of orbitals often changes a share by 10 to 60% of itself, and typically moves a centre by 0.1 eV, or by 0.3 for an early metal's d and 0.7 for a metal's p."}, "notes": ["Our DFT code projects the states on free atoms' orbitals, made orthogonal by Löwdin's method, and our own script averages over energy, so counts and shares are approximate.", "A shell's centre is the mean energy of the middle 80% of its filled states, over all its element's atoms, and its marks are the means around their 10% and 90% points. Its count includes its share of the bonds, so a formally empty shell has one too.", "Energies are from the Fermi level, and states are counted down to −17 eV. A shell may have gaps between its marks, so its centre is a mean and needn't be a level. Weight in a distant band can pull a mark far out, and the centre too.", "Densities of states are of both spins, and are converged to about 5%, except beside narrow peaks and in dips. Those at the Fermi level are averaged over about 0.1 eV, so beside a steep edge they take in its tail.", "The rest of the states lies in shells that aren't named, such as most elements' outer s, or in no orbital, as between the atoms. Most metals' empty p shells aren't projected on, so their neighbours' counts and shares take in part of that weight.", "The d shell of Y is wide enough to take in part of the neighbours' states, so its weight in the filled states and at the Fermi level can be too high."], "caution": "The crystal's structure or ground state is in some doubt; see the notes after the results.", "values": {"filled_shells": {"Y 4d": {"electrons_per_atom": 2.2, "centre_eV": null, "lower_mark_eV": null, "upper_mark_eV": -0.5}, "V 3d": {"electrons_per_atom": 3.8, "centre_eV": -2.43, "lower_mark_eV": -6.0, "upper_mark_eV": -0.4}, "Ga 4s": {"electrons_per_atom": 1.0, "centre_eV": -6.93, "lower_mark_eV": -9.5, "upper_mark_eV": -3.3}, "Ga 4p": {"electrons_per_atom": 2.4, "centre_eV": -3.19, "lower_mark_eV": null, "upper_mark_eV": -1.0}, "C 2p": {"electrons_per_atom": 3.2, "centre_eV": -3.86, "lower_mark_eV": -5.1, "upper_mark_eV": -2.6}}, "states_at_the_fermi_level_per_eV_per_atom": 0.59, "mean_states_per_eV_per_atom_in_ranges_from_the_fermi_level": {"−1.5 to 0 eV": 0.51, "−0.3 to 0 eV": 0.46, "0 to 0.3 eV": 0.68, "0 to 1.5 eV": 0.62}, "shares_at_the_fermi_level_percent": {"V 3d": 67, "Y 4d": 17, "Ga 4p": 8, "C 2p": 3, "Ga 4s": 2, "the rest": 4}, "states_at_the_fermi_level_per_eV_per_atom_of_its_element": {"Y 4d": 0.6, "V 3d": 1.18, "Ga 4s": 0.036, "Ga 4p": 0.18, "C 2p": 0.066}}, "structure": {"cell": {"a": 9.345, "b": 5.381, "c": 13.649, "beta": 103.28}, "sites": [["Y", "8f", 0.0387, 0.0789, 0.8808], ["V", "8f", 0.1089, 0.4029, 0.0732], ["V", "8f", 0.2322, 0.4243, 0.4268], ["Ga", "4e", 0, 0.4262, 0.25], ["Ga", "8f", 0.2471, 0.1618, 0.252], ["C", "4c", 0.25, 0.25, 0], ["C", "8f", 0.0894, 0.2687, 0.5]], "relaxed_in": "r²SCAN", "starting_structure": "a calculated one from the Open Quantum Materials Database"}, "ground_state": {"method": "r²SCAN", "program": "our DFT code", "energy_above_hull_meV_per_atom": 53, "magnetic_order": "ferromagnetic", "kind_of_order_is_decided_in_this_method": false}, "notes_on_the_results": {"notes": ["Part of Y 4d lies far down, among the s bands, which pull its lower mark down to −9.1 eV, and can pull its centre too, which comes out at −3.06 eV, so neither is given as a value.", "Part of Ga 4p lies far down, among the s bands, which pull its lower mark down to −7.8 eV, so that isn't given as a value.", "Within 1.5 eV of the Fermi level the density of states, per eV and atom and averaged over about 0.1 eV, is highest (0.74) at −1.30 eV. It stays above half of that from −2.38 to −0.83 eV, which reaches beyond those 1.5 eV. Within 1.5 eV of the Fermi level it is lowest (0.37) at −0.80 eV.", "The remaining notes are on the crystal's structure and ground state.", "The magnetic order is undecided, since the lowest states are too close to rank with confidence. DFT often gives a metal weak moments that the real one lacks, so this one's may not be real."]}, "run_times": {"this_property": ["Our DFT code, r²SCAN single point with density of states (24 atoms, 8×8×8 k-mesh, 15×15×15 k-mesh for the density of states, spin-polarised): 27 min on 16 vCPUs (Intel Xeon)."]}}